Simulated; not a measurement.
{"material": "amorphous Si₀.₇Hf₀.₃O₂ on SiGe", "family": "amorphous insulators on silicon, germanium and other cubic channels", "design": {"channel": "SiGe", "host": "Si", "guest": "Hf", "share": 0.3, "nitrogen": 0}, "what": "band alignment of amorphous Si₀.₇Hf₀.₃O₂ and SiGe(001), as the mean of 10 stacks", "method": "A stack is periodic, with two abrupt interfaces on SiGe(001), and has no native oxide, interlayer, hydrogen or fixed charge. The insulator has just enough extra anions to take the electrons of the faces' cut bonds. The channel is an unstrained, ordered cell of eight atoms, and not a random alloy. The insulator was melted and quenched between the faces by the learned potential PET-MAD, with every mass set to 25 u, under restraints that keep the channel whole, its back bonds free of anions, the anions apart and the film unpolarised. Then r²SCAN relaxed it for up to about eight steps at one k-point, with the channel's inner planes held, and lined up the two sides by the potentials at their atoms. The insulator's edges are medians over 6 cells of the glass alone, which PET-MAD quenched and r²SCAN relaxed. They are from PBE0 with 1/ε∞ of exact exchange, in one snapshot of PET-MAD's zero-point and 300 K vibrations. The channel's edges are HSE06's at r²SCAN's lattice, with the valence edge raised as spin–orbit coupling raises r²SCAN's. The code is our DFT code, but for the channel's lattice and spin–orbit shift and the glass's ε∞, which are VASP's. The optical permittivity is from r²SCAN in VASP.", "check_against_measurements": {"summary": "This method failed its check, against internal photoemission from one group on 12 channels and photoemission from seven groups on silicon. Between channels, a change in the insulator's conduction edge over the channel's valence edge was 0.68 eV off (root mean square), where 0.5 was allowed and predicting no change gives 0.70. A change of insulator was 0.69 eV off for electrons, against 0.64, and 0.87 for holes, against 0.92. Without silica, both were about twice as far off as predicting no change. Against internal photoemission, the conduction edges of insulators other than silica lay 0.5 eV too low on silicon, on average, and 0.5 eV too high on germanium. Barriers for holes were 0.7 eV too high on average, and Al₂O₃'s and HfO₂'s on silicon 0.9 to 2.3 eV too high. Nine of the alloy channels weren't compared, SiGe among them. The channel's gap, which the barrier for electrons subtracts, is unchecked, as are the density, the permittivity and the bonds.", "properties": {}}, "caveats": ["The potential feels no long-range field, and it sets where the ions near the interface end up, and so the interface's dipole. Melting eight pairs again in r²SCAN moved their mean barriers by up to 0.7 eV, and the standard errors leave that out.", "A stack has a gap if r²SCAN gives it over 0.3 eV at its one k-point. The others are averaged in, and the mean is unsound if they are the majority.", "By our own rule, a cell is partly crystallised if its cations' strongest Bragg peak is over half a perfect crystal's. Glassy ones have 0.15 to 0.4 of it, and some lie between.", "The hybrid's gaps of these glasses can miss those of real films by about 2 eV either way. Silica's is 9.9 eV against a measured 8.9 (Afanas'ev and Stesmans, 2000)."], "percent_of_stacks_with_a_gap": 90.0, "channel_gap_ev": 0.881, "values": {"electron_barrier_ev": 2.915, "hole_barrier_ev": 4.651, "insulator_gap_ev": 8.446, "density_g_cm3": 3.711, "optical_permittivity": 2.463}, "standard_errors_of_sampling": {"electron_barrier_ev": 0.271, "hole_barrier_ev": 0.269, "insulator_gap_ev": 0.144, "density_g_cm3": 0.089, "optical_permittivity": 0.04}, "standard_deviation_between_stacks_ev": 0.802, "with_the_glass_edges_from": {"r2scan": {"electron_barrier_ev": 1.919, "hole_barrier_ev": 2.591}, "hse06": {"electron_barrier_ev": 2.213, "hole_barrier_ev": 3.401}, "dielectric_dependent_pbe0_at_rest": {"electron_barrier_ev": 3.13, "hole_barrier_ev": 4.797}}, "partly_crystallised_but_counted_with_the_rest": {"stacks": "0 of 10", "cells_of_the_glass": "0 of 6"}, "definitions": "The barrier for holes is the channel's valence edge less the insulator's, and that for electrons is the insulator's conduction edge less the channel's. By our own rule, the glass's valence edge passes over one filled level for every 20 anions, which in oxides usually puts it 0.2 to 0.7 eV under the highest, and with nitrogen can put it further. Its conduction edge passes over up to as many empty levels that are spread over fewer than ten atoms.", "run_times": ["r²SCAN and HSE06 on the channel's crystal in our DFT code (8 atoms): 40 s on 16 vCPUs (AMD EPYC).", "melt, quench and vibrations of the glass with PET-MAD, 6 runs (111 atoms): 2,100 to 2,562 s each on 4 vCPUs (AMD EPYC).", "r²SCAN relaxation of the glass in our DFT code, 6 runs (111 atoms): 136 to 384 s each on 16 vCPUs (AMD EPYC, Intel Xeon).", "levels of the glass in our DFT code, once with HSE06 and twice with dielectric-dependent PBE0, 6 runs (111 atoms): 381 to 595 s each on 16 vCPUs (AMD EPYC, Intel Xeon).", "melt and quench of the insulator on the channel with PET-MAD, 10 runs (233 atoms): 739 to 1,615 s each on 16 vCPUs (AMD EPYC, Intel Xeon).", "r²SCAN relaxation of the stack in our DFT code, 10 runs (233 atoms): 182 to 507 s each on 16 vCPUs (AMD EPYC, Intel Xeon)."]}